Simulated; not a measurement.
{"formula": "ZnMoO4", "space_group": "C2/m", "property": "orbital make-up of the electronic states", "method": {"name": "r²SCAN, with Löwdin's projections of the states", "program": "our DFT code", "known_error": "In our tests on 61 crystals, our DFT code and VASP agreed within 0.05 eV on a centre and 1 point on a share nine times in ten, but another choice of orbitals often changes a share by 10 to 60% of itself, and typically moves a centre by 0.1 eV, or by 0.3 for an early metal's d and 0.7 for a metal's p."}, "notes": ["Our DFT code projects the states on free atoms' orbitals, made orthogonal by Löwdin's method, and our own script averages over energy, so counts and shares are approximate.", "A shell's centre is the mean energy of the middle 80% of its filled states, over all its element's atoms, and its marks are the means around their 10% and 90% points. Its count includes its share of the bonds, so a formally empty shell has one too.", "What a shell has below the lowest energy that is counted, as in the 2s bands of N, O and F, is left out, so its count can be short.", "In our tests against measurement (in arXiv:1505.05245 and arXiv:2007.11150), r²SCAN put the d states of Zn and Cd 1.6 to 3.2 eV too high.", "Energies are from the valence-band top, and states are counted down to −12 eV, or −17 for Zn 3d. A shell may have gaps between its marks, so its centre is a mean and needn't be a level. Weight in a distant band can pull a mark far out, and the centre too.", "The shares of the highest filled and the lowest empty state are means over any states that are degenerate with them. Those within 0.3 eV can differ, since a flatter band nearby can outweigh that state.", "The rest of the states lies in shells that aren't named, such as most elements' outer s, or in no orbital, as between the atoms. Most metals' empty p shells aren't projected on, so their neighbours' counts and shares take in part of that weight.", "The remaining notes are on the crystal's structure and ground state.", "In a wide-gap oxide of Ti, V, Nb, Ta, Mo or W, the gap in r²SCAN is typically 0 to 15% below the measured edge of absorption, by our tests."], "caution": "The crystal's structure or ground state is in some doubt; see the notes after the results.", "values": {"filled_shells": {"Zn 3d": {"electrons_per_atom": 9.9, "centre_eV": -3.85, "lower_mark_eV": -5.1, "upper_mark_eV": -1.7}, "Mo 4d": {"electrons_per_atom": 3.4, "centre_eV": -3.79, "lower_mark_eV": -5.3, "upper_mark_eV": -2.1}, "O 2p": {"electrons_per_atom": 4.9, "centre_eV": -2.29, "lower_mark_eV": -5.0, "upper_mark_eV": -0.3}}, "shares_within_0.3_eV_of_the_valence_band_top_percent": {"O 2p": 87, "Zn 3d": 10, "Mo 4d": 1, "the rest": 2}, "shares_within_0.3_eV_of_the_conduction_band_bottom_percent": {"Mo 4d": 56, "O 2p": 32, "the rest": 11}, "shares_of_the_highest_filled_state_percent": {"O 2p": 92, "Zn 3d": 6, "the rest": 2}, "shares_of_the_lowest_empty_state_percent": {"Mo 4d": 56, "O 2p": 31, "the rest": 12}}, "structure": {"cell": {"a": 10.301, "b": 9.296, "c": 7.025, "beta": 107.1}, "sites": [["Zn", "4g", 0, 0.1811, 0], ["Zn", "4i", 0.2025, 0, 0.3574], ["Mo", "4h", 0, 0.2496, 0.5], ["Mo", "4i", 0.2695, 0, 0.904], ["O", "4i", 0.141, 0, 0.0393], ["O", "4i", 0.1982, 0, 0.6435], ["O", "8j", 0.0414, 0.1526, 0.3026], ["O", "8j", 0.1347, 0.3444, 0.029], ["O", "8j", 0.1418, 0.3553, 0.6091]], "relaxed_in": "r²SCAN", "starting_structure": "a guess, made by putting other elements into another crystal's structure, and relaxing or resizing it with learned potentials"}, "ground_state": {"method": "r²SCAN", "program": "our DFT code", "energy_above_hull_meV_per_atom": 14, "magnetic_order": "none"}, "notes_on_the_results": {"notes": ["The remaining notes are on the crystal's structure and ground state.", "The crystal lies 14 meV per atom above another structure of this formula, one from the Materials Project in space group P2/c.", "Another structure of this formula, a measured one (COD 1528282) in space group P-1, lies 13 meV per atom below the crystal."]}, "run_times": {"this_property": ["Our DFT code, r²SCAN single point with density of states (24 atoms, 4×4×4 k-mesh, 576-point k-mesh for the density of states): 48 s on 16 vCPUs (AMD EPYC)."]}}